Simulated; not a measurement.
{"formula": "YAm2O6", "space_group": "Immm", "property": "magnetic ground state among collinear orders", "method": {"name": "r²SCAN", "program": "dft", "known_error": "On compounds of Ce, Yb and the actinides in our tests, it told rightly whether a magnet has a net moment or is an antiferromagnet in 29 of 41, and gave moments to 30 of 43 that have no magnetic order."}, "notes": ["The moments are spins alone, and a site's is that within a sphere whose radius is about 0.4 of its atom's shortest bond.", "A label such as O1 counts that element's sites, in the structure's order.", "The values with spin–orbit coupling rest on a further run, with no atom moved and the spins started along c. All the others leave it out.", "The polarisation is averaged over about 0.1 eV.", "Nearly all the compounds of Am from which the hull is built are copies of like elements' compounds, so a missing competing phase is likelier than usual.", "A partly filled 5f shell has several states in r²SCAN, and a calculation can end in one that is up to 0.1 eV per atom above the lowest, with another gap and another ranking of the magnetic orders. In our tests against measurement, r²SCAN bound trivalent americium too weakly, by about 0.8 eV for each Am atom, and tetravalent by 0.4. So it can make americium divalent where it really isn't.", "The moments on americium are the spins alone, without the orbital moment, which opposes the spin and is usually as large or larger. The real moments on americium, and their order, may be quite different, or they may vanish.", "The fillings of the 5f orbitals in these states weren't compared, so some of the difference between them may not be a coupling of the spins.", "r²SCAN can give a metal moments that are too large, or that the real one lacks, and can choose the wrong order."], "caution": "Some of these results are doubtful; see the notes after them.", "structure": {"cell": {"a": 3.804, "b": 5.35, "c": 11.235}, "sites": [["Y", "2a", 0, 0, 0], ["Am", "4i", 0, 0, 0.3344], ["O", "4h", 0, 0.2425, 0.5], ["O", "8l", 0, 0.2536, 0.1706]], "relaxed_in": "r²SCAN", "starting_structure": "a guess, made by putting other elements into another crystal's structure, with its cell estimated from like compounds, by learned potentials and a fit to DFT's volumes"}, "values": {"magnetic_order": "ferromagnetic", "kind_of_order_is_decided_in_this_method": true, "net_moment_μB_per_formula_unit": 9.0, "magnetisation_T": 0.92, "site_moments_μB": {"Am": 4.58, "O1": -0.17, "O2": -0.2}, "spin_polarisation_at_fermi_level_percent": 100, "whole_band_gap_of_the_insulating_spin_eV": 3.68, "with_spin_orbit": {"sizes_of_spin_moments_μB": {"Am": 4.32, "O": 0.15}, "net_spin_moment_μB_per_formula_unit": 8.69}, "without_it_on_the_same_k_points": {"sizes_of_spin_moments_μB": {"Am": 4.58, "O": 0.19}, "net_spin_moment_μB_per_formula_unit": 9.0}, "list_of_orders": [{"order": "parallel spins", "energy_meV_per_magnetic_atom": 0}, {"order": "spins opposed in all of the Am–Am pairs at 3.72 Å, none at 3.80 Å and all at 5.32 Å", "energy_meV_per_magnetic_atom": 70}, {"order": "spins opposed in half of the Am–Am pairs at 3.72 Å, 1/6 at 3.80 Å and half at 5.32 Å", "energy_meV_per_magnetic_atom": 79}, {"order": "spins opposed in none of the Am–Am pairs at 3.72 Å, 1/3 at 3.80 Å and none at 5.32 Å", "energy_meV_per_magnetic_atom": 91}]}, "ground_state": {"method": "r²SCAN", "program": "dft", "energy_above_hull_meV_per_atom": 0}, "notes_on_the_results": {"notes": ["By their coarse meshes of k-points, the list's energies can be several meV off.", "This is the lowest state found from 11 collinear starts. The list's distances and energies, per Am, are from rougher runs with fewer k-points, on the structure relaxed from parallel spins. With the two compared states relaxed and with the full k-points, the best other state lies 67 meV per Am higher. The list leaves out further states, from +122 up.", "It is a half-metal, with its gap in the minority spin. r²SCAN puts the filled 5f levels of americium too high and the empty ones too low, which can close a gap, and then makes its magnetic order and spin polarisation unreliable. Such salts are usually insulators, so the real crystal may well have a gap."]}}